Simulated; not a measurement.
{"formula": "Ba2HIO6", "space_group": "Cm", "property": "spin–orbit splittings at the band edges", "method": {"name": "r²SCAN with spin–orbit coupling", "program": "dft", "known_error": "In our tests on 11 semiconductors with no atom heavier than tellurium, r²SCAN's split-off energies were typically 5% under the measured ones (in Carrier and Wei, arXiv:cond-mat/0403409), while its gaps are usually too narrow, and its spin splittings have had only one test against measurement (Sakano et al., arXiv:1205.3005)."}, "notes": ["The bands, and so the gap, were made self-consistent with spin–orbit coupling, with no atom moved.", "The remaining notes are on the crystal's structure and ground state.", "The gap in r²SCAN is typically 20 to 30% too narrow, by our tests."], "structure": {"cell": {"a": 7.99, "b": 8.792, "c": 5.618, "beta": 131.55}, "sites": [["Ba", "4b", 0, 0.2373, 0], ["H", "2a", 0.2187, 0, 0.6111], ["I", "2a", 0.4989, 0, 0.4946], ["O", "2a", 0.2037, 0, 0.4246], ["O", "2a", 0.2894, 0, 0.048], ["O", "2a", 0.6564, 0, 0.9266], ["O", "2a", 0.748, 0, 0.541], ["O", "4b", 0.4804, 0.2125, 0.4869]], "relaxed_in": "r²SCAN", "starting_structure": "a calculated one from the Alexandria database"}, "values": {"r²SCAN_gap_without_the_coupling_eV": 3.07, "r²SCAN_gap_with_the_coupling_eV": 3.07, "valence_top_at": "Γ", "conduction_bottom_at": "Γ", "valence_spin_splitting_meV": 0, "valence_spin_splitting_coefficient_α_eV_Å": "under 0.05", "conduction_spin_splitting_meV": 0, "conduction_spin_splitting_coefficient_α_eV_Å": "under 0.05"}, "ground_state": {"method": "r²SCAN", "program": "dft", "energy_above_hull_meV_per_atom": 1, "magnetic_order": "none"}, "notes_on_the_results": {"notes": ["Without the coupling, neither edge is a threefold level that lies clear of the other bands, so no split-off energy is given.", "Spins at the valence edge: the band's two branches lie within 1 meV of each other. Near Γ they have no splitting that is linear in k, or one with a coefficient under 0.05 eV Å.", "Spins at the conduction edge: the band's two branches lie within 1 meV of each other. Near Γ they have no splitting that is linear in k, or one with a coefficient under 0.05 eV Å. The fit gives about 0.044, which is too small to be resolved here."]}, "run_times": {"this_property": ["r²SCAN+SOC single point with band energies (10 atoms, 4×4×4 k-mesh, with a search for the band edges over many further k-points): 18 s on 16 vCPUs (AMD EPYC)."]}}